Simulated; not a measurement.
{"formula": "CsAgZrSeS2", "space_group": "P2_1/m", "property": "refractive index and optical absorption", "method": {"name": "r²SCAN+rVV10 by independent particles, moved to HSE06's gap, without excitons, local fields, phonons or spin–orbit coupling", "program": "dft", "known_error": "In our tests on 54 crystals with direct gaps over 1.2 eV, it missed the refractive index measured below the gap by 3% on average, while Abbe numbers were about a quarter too high, and absorption near the edge was often only half the measured."}, "notes": ["The onsets share the error of HSE06's gap. In our tests on nine compounds of Cu with an early transition metal, HSE06 was usually too wide, by 0.3 eV on average, and in two such oxides of Ag it was within 0.25.", "The remaining notes are on the crystal's structure and ground state.", "r²SCAN+rVV10 puts Cu's and Ag's filled d levels too high, so such a compound's gap is typically 0.6 to 1.1 eV too narrow, and can close."], "caution": "Some of these results are doubtful; see the notes after them.", "values": {"refractive_index_at_long_wavelengths": 2.55, "electronic_permittivity": 6.51, "refractive_index_at_589_nm": 2.9, "refractive_index_at_589_nm_by_polarisation": {"at 14° from a": 2.59, "along b": 2.99, "at 37° from c": 3.08}, "birefringence_at_long_wavelengths": 0.295, "birefringence_at_589_nm": 0.498, "abbe_number": null, "onset_of_direct_absorption_at_1_per_μm_eV": 2.05, "onset_above_band_gap_eV": 0.92, "onset_of_direct_absorption_at_10_per_μm_eV": 2.72, "direct_absorption_at_589_nm_per_μm": 1.4, "efficiency_of_an_ideal_solar_cell_0.5_μm_thick_by_direct_absorption_percent": 15.8}, "structure": {"cell": {"a": 8.762, "b": 3.889, "c": 10.118, "beta": 113.21}, "sites": [["Cs", "2e", 0.2414, 0.25, 0.261], ["Ag", "2e", 0.07, 0.25, 0.6073], ["Zr", "2e", 0.6831, 0.25, 0.1506], ["Se", "2e", 0.7368, 0.25, 0.428], ["S", "2e", 0.1292, 0.25, 0.8701], ["S", "2e", 0.5279, 0.25, 0.8727]], "relaxed_in": "r²SCAN+rVV10", "starting_structure": "a calculated one from the Open Quantum Materials Database"}, "ground_state": {"method": "r²SCAN+rVV10", "program": "dft", "energy_above_hull_meV_per_atom": 0, "magnetic_order": "none"}, "notes_on_the_results": {"notes": ["Every transition is moved up by 0.49 eV, which makes the least direct gap 1.24 eV, as in HSE06. The band gap in HSE06 is 1.13 eV, and without phonons nothing is absorbed between the two.", "The transition across r²SCAN+rVV10's least direct gap, at Γ, is forbidden or nearly so: its Kane energy 2|p|²/m is under 0.01 eV. The first transition at that point whose mean Kane energy is 1 eV or more lies 1.68 eV higher.", "Direct absorption that is under 1 per μm, but can still matter in a thick piece, begins at the least direct gap of 1.24 eV.", "Some polarisation reaches 1 per μm at 1.45 eV, but from 1.49 to 1.97 eV none does, and only at 2.45 eV do they all. The first polarisation lies along b and the last at 10° from a, 90° apart. In between, the strongest absorption falls back to 0.59 per μm, at 1.65 eV.", "Up to 8 eV, the mean ε₂, smoothed by 0.1 eV, has peaks of 7.8 at 3.6 eV, 7.0 at 5.6 eV and 7.2 at 6.5 eV.", "Light of 589 nm lies above the direct gap, so the index there is the real part of a complex one, which we haven't tested and which can change fast with the wavelength. The mean index rises by 0.3159 from 656 to 486 nm, for an Abbe number of 6.0, which doesn't count, since the crystal absorbs at or near those wavelengths.", "Sunlight (AM1.5G) offers 43.2 mA/cm² above the band gap of 1.13 eV, of which a film 500 nm thick on a mirror, with no reflection at its front, absorbs 20.9 by direct transitions. With only the radiative loss of a perfect absorber with that gap, a film's efficiency would be 15.8%.", "A weaker band lies below the main absorption, and the onset at 1 per μm may be either's."]}, "run_times": {"this_property": ["HSE06 single point with band energies (12 atoms, 48 k-points, bands at 2 k-points): 38 s on 16 vCPUs (Intel Xeon).", "HSE06 single point (12 atoms, 48 k-points): 26 s on 16 vCPUs (Intel Xeon).", "r²SCAN+rVV10 single point with independent-particle optics (12 atoms, 120 k-points, 60-point k-mesh for the optics, 136 bands, k·p interpolation between the k-points): 35 s on 16 vCPUs (Intel Xeon).", "r²SCAN+rVV10 single point with independent-particle optics (12 atoms, 120 k-points, 1 k-point for the optics, 29 empty bands): 30 s on 16 vCPUs (Intel Xeon).", "Together these used 34 vCPU-minutes."]}}